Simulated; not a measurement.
{"formula": "AgMg2InSe4", "space_group": "I-42m", "property": "point defect", "of": {"defect": "Mg on In's site"}, "method": {"name": "DD-RSH-CAM supercell at one k-point, with the atoms held where r²SCAN+rVV10 left them after a search in PBEsol, and corrected for its size", "program": "VASP 6.6.1, with our DFT code for the band gap and the permittivities, and pydefect 0.10.1 for the correction", "known_error": "This sort of defect wasn't checked systematically, but donors' levels deeper than 0.1 eV were 0.4 eV from measured ones on average, and anion vacancies' 0.2 eV."}, "notes": ["Charges from +1 to −1 were calculated, in a supercell of 48 atoms whose images lie 11.2 Å apart. There, at one mean-value k-point, away from Γ, VASP relaxed eight defect structures with PBEsol, and then, with r²SCAN+rVV10, the best at each charge that the defect held. A relaxation stops, often at its first step in the second functional, once it is predicted to gain under 4 meV more in the first or 8 meV in the second, and that gain is counted. One that runs out of steps may have up to 50 meV left. The size correction (after Kumagai and Oba) uses a static permittivity of 8.0 to 8.3 by axis.", "The remaining notes are on the crystal's structure and ground state.", "r²SCAN+rVV10 puts Cu's and Ag's filled d levels too high, so such a compound's gap is typically 0.6 to 1.1 eV too narrow, and can close."], "caution": "Some of these results are doubtful; see the notes after them.", "structure": {"cell": {"a": 6.051, "c": 11.708}, "sites": [["Ag", "2a", 0, 0, 0], ["Mg", "4d", 0, 0.5, 0.25], ["In", "2b", 0, 0, 0.5], ["Se", "8i", 0.2457, 0.2457, 0.371]], "relaxed_in": "r²SCAN+rVV10", "starting_structure": "a calculated one from the Alexandria database"}, "values": {"stable_charges": null, "transition_levels": null}, "ground_state": {"method": "r²SCAN+rVV10", "program": "our DFT code", "energy_above_hull_meV_per_atom": 17, "magnetic_order": "none"}, "notes_on_the_results": {"notes": ["VASP then ran DD-RSH-CAM on three of the defect's structures and on the perfect cell, with the atoms held. Those are the states that were stable in r²SCAN or might become so, and the hybrid hasn't tested any other charge. The valence-band top is the perfect cell's highest level, moved by r²SCAN's step from its k-point to the true top, and the gap of 2.9 eV is DD-RSH-CAM's by our DFT code. DD-RSH-CAM's share of exact exchange falls from 100% at short range to 18% at long range, which is the inverse of the crystal's electronic permittivity, and is half way between at 0.4 Å.", "Its levels in DD-RSH-CAM aren't settled, since at a charge of 0 a carrier has a wide orbital, which in so small a cell gains up to 0.3 eV too much by exchange with itself.", "Counting from the valence-band top, the study from r²SCAN+rVV10's energies, in HSE06's gap of 2.2 eV, has (0/−1) not settled.", "These further numbers aren't settled. By DD-RSH-CAM's own states, at +1, 0 and −1, (+1/0) lies 0.26 eV above the valence-band top, and (0/−1) lies 0.56 eV above the valence-band top. The energy of a hole in a wide orbital depends on the cell. At its one k-point, the perfect crystal's highest filled level lies 0.05 eV below the valence-band top, and the hole gains up to 0.30 eV by exchange with itself."]}, "run_times": {"this_property": ["Our DFT code, r²SCAN DFPT permittivity and Born charges with their ground state (8 atoms, 75 k-points, further k-points of its own for the field's response): 56 s on 4 vCPUs (AMD EPYC).", "Our DFT code, RPA@r²SCAN dielectric matrix at one q-point with its ground state (8 atoms, 4 k-points, 894 empty bands, 150 eV screening cutoff): 24 s on 16 vCPUs (AMD EPYC).", "Our DFT code, DD-RSH-CAM single point (8 atoms, 75 k-points): 48 s on 16 vCPUs (AMD EPYC).", "Our DFT code, r²SCAN single point, 2 runs (8 atoms): 8 s (75 k-points) and 13 s (200 k-points) on 4 vCPUs (AMD EPYC).", "Our DFT code, r²SCAN single point with band energies, 3 runs (8 atoms): from 8 s (75 k-points, bands at 3 k-points) to 15 s (75 k-points, bands at 49 k-points) on 4 vCPUs (AMD EPYC), summing to 34 s.", "Our DFT code, HSE06 single point (8 atoms, 75 k-points): 34 s on 16 vCPUs (AMD EPYC).", "Our DFT code, r²SCAN DFPT Γ-point phonons, permittivity and Born charges with their ground state (8 atoms, 75 k-points, further k-points of its own for the field's response): 42 s on 16 vCPUs (AMD EPYC).", "pydefect, finite-size charge corrections, 15 runs: 2 to 3 s each on 4 vCPUs (AMD EPYC), summing to 42 s.", "Its runs, timed or not, include those on the perfect crystal, and the semilocal search for the defect's structures."]}}